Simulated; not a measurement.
{"material": "amorphous Zr₀.₉Sc₀.₁O₁.₁₉N₀.₅₁ on GaN", "family": "amorphous insulators on GaN and silicon carbide", "design": {"channel": "GaN", "host": "Zr", "guest": "Sc", "share": 0.1, "nitrogen": 0.3}, "what": "one periodic stack of amorphous Zr₀.₉Sc₀.₁O₁.₁₉N₀.₅₁ and GaN(0001), with two interfaces", "formula": "Ga120Sc4Zr36H18N142O54", "method": "Quenched from the melt with the learned potential PET-MAD, and partly relaxed in r²SCAN with the channel's inner planes held. The barriers use this stack's line-up, HSE06 edges for the channel, and dielectric-dependent PBE0 edges for the vibrating glass. The channel is two mirrored halves, whose backs are capped with hydrogen and face each other across a gap.", "check_against_measurements": {"summary": "Barriers for holes were compared with 18 photoemission values from three groups, mostly of simple oxides on GaN. A change of insulator within one group's values was 0.63 eV off, against 1.03 eV for predicting no change, but among the metal oxides alone it was hardly better than predicting no change. Barriers for electrons failed the same check (1.6 eV off, no better than no change), and oxynitrides, the interface's own dipole and the other properties are unchecked.", "properties": {"barrier for holes": {"bar": "missed, with an error in a change of 0.63 eV, where 0.5 was allowed and predicting no change gives 1.03", "least_change_taken_as_resolved": "0.65 eV"}}, "failed": {"barrier for electrons": "an error in a change of 1.63 eV, against a bar of 0.50 and 1.60 for predicting no change"}}, "known_limit": "Against 12 measured cases on GaN and SiC, ten of this method's conduction edges were within about 0.8 eV, as often high as low. MgO's was about 3 eV too low, and that of an oxide of Al and Ti 1.5 eV too high. So a change in the barrier for electrons between insulators was no better than predicting none.", "caveats": ["By our own rule, a cell is partly crystallised if its cations' strongest Bragg peak is over half a perfect crystal's. Glassy ones have 0.15 to 0.4 of it, and some lie between.", "The hybrid's gaps of these glasses can miss those of real films by about 2 eV either way. Silica's is 9.9 eV against a measured 8.9 (Afanas'ev and Stesmans, 2000), and MgO's barriers on GaN are 2.3 eV for holes and 0.1 for electrons, against a measured 1.2 and 2.8 (Supardan and colleagues, 2019)."], "against_photoemission": "This very pair wasn't compared. In the check's ZrO₂ on GaN, the insulator's conduction edge over the channel's valence edge is 0.32 eV below one group's measured value, and the barrier for holes is 0.75 eV above one group's measured value. Nitrogen moves the valence edge, and this design may miss by another amount.", "quench_ps": 13.8, "partly_crystallised": false, "strongest_bragg_peak_of_the_cations": 0.456, "barriers_ev": {"electrons": 0.56, "holes": 0.162}, "r2scan_gap_at_one_k_point_ev": 2.204, "largest_force_left_ev_angstrom": 0.098, "structure_from_learned_potential": {"lattice_angstrom": [[9.567, 5.524, 0.0], [-9.567, 5.524, 0.0], [0.0, 0.0, 44.734]], "sites_fractional": [["Ga", 0.9961, 0.5006, 0.6299], ["Ga", 0.1644, 0.8278, 0.6251], ["Ga", 0.9954, 0.9951, 0.6262], ["Ga", 0.159, 0.3288, 0.6274], ["Ga", 0.3324, 0.6665, 0.6311], ["Ga", 0.3259, 0.1609, 0.6261], ["Ga", 0.4955, 0.4983, 0.6278], ["Ga", 0.6611, 0.8311, 0.6252], ["Ga", 0.4944, 0.996, 0.6244], ["Ga", 0.6631, 0.3305, 0.6248], ["Ga", 0.8257, 0.6616, 0.6251], ["Ga", 0.8272, 0.1615, 0.6285], ["N", 0.1654, 0.661, 0.6133], ["N", 0.3287, 0.9973, 0.6114], ["N", 0.1618, 0.1645, 0.6127], ["N", 0.3275, 0.497, 0.6146], ["N", 0.4938, 0.829, 0.6124], ["N", 0.4941, 0.3309, 0.6135], ["N", 0.6592, 0.6633, 0.6119], ["N", 0.8298, 0.997, 0.6127], ["N", 0.6638, 0.1634, 0.6125], ["N", 0.8303, 0.4968, 0.6122], ["N", 0.9955, 0.8284, 0.6127], ["N", 0.9936, 0.3318, 0.6144], ["Ga", 0.1669, 0.665, 0.5697], ["Ga", 0.3327, 0.9997, 0.5682], ["Ga", 0.1662, 0.1669, 0.5689], ["Ga", 0.3326, 0.5003, 0.5701], ["Ga", 0.4983, 0.8317, 0.5689], ["Ga", 0.4991, 0.3336, 0.5692], ["Ga", 0.6654, 0.666, 0.5686], ["Ga", 0.833, 0.0, 0.569], ["Ga", 0.6671, 0.1662, 0.5688], ["Ga", 0.8341, 0.4998, 0.5689], ["Ga", 0.9996, 0.8328, 0.5688], ["Ga", 0.999, 0.3336, 0.57], ["N", 0.0, 0.5, 0.5548], ["N", 0.1667, 0.8333, 0.5548], ["N", 0.0, 0.0, 0.5548], ["N", 0.1667, 0.3333, 0.5548], ["N", 0.3333, 0.6667, 0.5548], ["N", 0.3333, 0.1667, 0.5548], ["N", 0.5, 0.5, 0.5548], ["N", 0.6667, 0.8333, 0.5548], ["N", 0.5, 0.0, 0.5548], ["N", 0.6667, 0.3333, 0.5548], ["N", 0.8333, 0.6667, 0.5548], ["N", 0.8333, 0.1667, 0.5548], ["Ga", 0.0, 0.5, 0.5111], ["Ga", 0.1667, 0.8333, 0.5111], ["Ga", 0.0, 0.0, 0.5111], ["Ga", 0.1667, 0.3333, 0.5111], ["Ga", 0.3333, 0.6667, 0.5111], ["Ga", 0.3333, 0.1667, 0.5111], ["Ga", 0.5, 0.5, 0.5111], ["Ga", 0.6667, 0.8333, 0.5111], ["Ga", 0.5, 0.0, 0.5111], ["Ga", 0.6667, 0.3333, 0.5111], ["Ga", 0.8333, 0.6667, 0.5111], ["Ga", 0.8333, 0.1667, 0.5111], ["N", 0.1667, 0.6667, 0.4968], ["N", 0.3333, 1.0, 0.4968], ["N", 0.1667, 0.1667, 0.4968], ["N", 0.3333, 0.5, 0.4968], ["N", 0.5, 0.8333, 0.4968], ["N", 0.5, 0.3333, 0.4968], ["N", 0.6667, 0.6667, 0.4968], ["N", 0.8333, 1.0, 0.4968], ["N", 0.6667, 0.1667, 0.4968], ["N", 0.8333, 0.5, 0.4968], ["N", 0.0, 0.8333, 0.4968], ["N", 1.0, 0.3333, 0.4968], ["Ga", 0.1667, 0.6667, 0.453], ["Ga", 0.3333, 1.0, 0.453], ["Ga", 0.1667, 0.1667, 0.453], ["Ga", 0.3333, 0.5, 0.453], ["Ga", 0.5, 0.8333, 0.453], ["Ga", 0.5, 0.3333, 0.453], ["Ga", 0.6667, 0.6667, 0.453], ["Ga", 0.8333, 1.0, 0.453], ["Ga", 0.6667, 0.1667, 0.453], ["Ga", 0.8333, 0.5, 0.453], ["Ga", 0.0, 0.8333, 0.453], ["Ga", 1.0, 0.3333, 0.453], ["N", 0.0, 0.5, 0.4387], ["N", 0.1667, 0.8333, 0.4387], ["N", 0.0, 0.0, 0.4387], ["N", 0.1667, 0.3333, 0.4387], ["N", 0.3333, 0.6667, 0.4387], ["N", 0.3333, 0.1667, 0.4387], ["N", 0.5, 0.5, 0.4387], ["N", 0.6667, 0.8333, 0.4387], ["N", 0.5, 0.0, 0.4387], ["N", 0.6667, 0.3333, 0.4387], ["N", 0.8333, 0.6667, 0.4387], ["N", 0.8333, 0.1667, 0.4387], ["Ga", 0.0, 0.5, 0.395], ["Ga", 0.1667, 0.8333, 0.395], ["Ga", 0.0, 0.0, 0.395], ["Ga", 0.1667, 0.3333, 0.395], ["Ga", 0.3333, 0.6667, 0.395], ["Ga", 0.3333, 0.1667, 0.395], ["Ga", 0.5, 0.5, 0.395], ["Ga", 0.6667, 0.8333, 0.395], ["Ga", 0.5, 0.0, 0.395], ["Ga", 0.6667, 0.3333, 0.395], ["Ga", 0.8333, 0.6667, 0.395], ["Ga", 0.8333, 0.1667, 0.395], ["N", 0.1667, 0.6667, 0.3807], ["N", 0.3333, 1.0, 0.3807], ["N", 0.1667, 0.1667, 0.3807], ["N", 0.3333, 0.5, 0.3807], ["N", 0.5, 0.8333, 0.3807], ["N", 0.5, 0.3333, 0.3807], ["N", 0.6667, 0.6667, 0.3807], ["N", 0.8333, 1.0, 0.3807], ["N", 0.6667, 0.1667, 0.3807], ["N", 0.8333, 0.5, 0.3807], ["N", 0.0, 0.8333, 0.3807], ["N", 1.0, 0.3333, 0.3807], ["H", 0.3333, 1.0, 0.3579], ["H", 0.1667, 0.1667, 0.3579], ["H", 0.3333, 0.5, 0.3579], ["H", 0.5, 0.8333, 0.3579], ["H", 0.6667, 0.6667, 0.3579], ["H", 0.6667, 0.1667, 0.3579], ["H", 0.8333, 0.5, 0.3579], ["H", 0.0, 0.8333, 0.3579], ["H", 1.0, 0.3333, 0.3579], ["Ga", 0.0059, 0.5107, 0.9989], ["Ga", 0.1693, 0.8418, 0.0021], ["Ga", 0.0025, 0.0069, 0.0002], ["Ga", 0.1701, 0.3407, 0.9994], ["Ga", 0.3363, 0.6741, 0.0014], ["Ga", 0.3366, 0.1712, 0.9984], ["Ga", 0.5054, 0.5092, 0.9994], ["Ga", 0.6661, 0.8394, 0.9997], ["Ga", 0.504, 0.0075, 0.0021], ["Ga", 0.6684, 0.3393, 0.0003], ["Ga", 0.8331, 0.6753, 0.0021], ["Ga", 0.8359, 0.1765, 0.0001], ["N", 0.1697, 0.6743, 0.0149], ["N", 0.337, 0.0074, 0.0149], ["N", 0.1706, 0.1731, 0.014], ["N", 0.3376, 0.5067, 0.0141], ["N", 0.5021, 0.8399, 0.0151], ["N", 0.5016, 0.3397, 0.0136], ["N", 0.6669, 0.674, 0.0149], ["N", 0.8342, 0.0065, 0.0132], ["N", 0.6702, 0.174, 0.015], ["N", 0.8359, 0.5069, 0.0137], ["N", 0.0006, 0.8406, 0.0153], ["N", 0.0039, 0.3427, 0.0141], ["Ga", 0.1668, 0.6671, 0.0583], ["Ga", 0.3339, 0.0014, 0.0584], ["Ga", 0.1676, 0.1677, 0.0576], ["Ga", 0.334, 0.5004, 0.0579], ["Ga", 0.5004, 0.8339, 0.0585], ["Ga", 0.4999, 0.334, 0.0576], ["Ga", 0.6661, 0.6673, 0.0583], ["Ga", 0.8335, 0.0007, 0.0576], ["Ga", 0.6677, 0.1678, 0.0584], ["Ga", 0.834, 0.5005, 0.0578], ["Ga", 0.0001, 0.8346, 0.0586], ["Ga", 0.0009, 0.3348, 0.0577], ["N", 0.0, 0.5, 0.0724], ["N", 0.1667, 0.8333, 0.0724], ["N", 0.0, 0.0, 0.0724], ["N", 0.1667, 0.3333, 0.0724], ["N", 0.3333, 0.6667, 0.0724], ["N", 0.3333, 0.1667, 0.0724], ["N", 0.5, 0.5, 0.0724], ["N", 0.6667, 0.8333, 0.0724], ["N", 0.5, 0.0, 0.0724], ["N", 0.6667, 0.3333, 0.0724], ["N", 0.8333, 0.6667, 0.0724], ["N", 0.8333, 0.1667, 0.0724], ["Ga", 0.0, 0.5, 0.1161], ["Ga", 0.1667, 0.8333, 0.1161], ["Ga", 0.0, 0.0, 0.1161], ["Ga", 0.1667, 0.3333, 0.1161], ["Ga", 0.3333, 0.6667, 0.1161], ["Ga", 0.3333, 0.1667, 0.1161], ["Ga", 0.5, 0.5, 0.1161], ["Ga", 0.6667, 0.8333, 0.1161], ["Ga", 0.5, 0.0, 0.1161], ["Ga", 0.6667, 0.3333, 0.1161], ["Ga", 0.8333, 0.6667, 0.1161], ["Ga", 0.8333, 0.1667, 0.1161], ["N", 0.1667, 0.6667, 0.1304], ["N", 0.3333, 1.0, 0.1304], ["N", 0.1667, 0.1667, 0.1304], ["N", 0.3333, 0.5, 0.1304], ["N", 0.5, 0.8333, 0.1304], ["N", 0.5, 0.3333, 0.1304], ["N", 0.6667, 0.6667, 0.1304], ["N", 0.8333, 1.0, 0.1304], ["N", 0.6667, 0.1667, 0.1304], ["N", 0.8333, 0.5, 0.1304], ["N", 0.0, 0.8333, 0.1304], ["N", 1.0, 0.3333, 0.1304], ["Ga", 0.1667, 0.6667, 0.1742], ["Ga", 0.3333, 1.0, 0.1742], ["Ga", 0.1667, 0.1667, 0.1742], ["Ga", 0.3333, 0.5, 0.1742], ["Ga", 0.5, 0.8333, 0.1742], ["Ga", 0.5, 0.3333, 0.1742], ["Ga", 0.6667, 0.6667, 0.1742], ["Ga", 0.8333, 1.0, 0.1742], ["Ga", 0.6667, 0.1667, 0.1742], ["Ga", 0.8333, 0.5, 0.1742], ["Ga", 0.0, 0.8333, 0.1742], ["Ga", 1.0, 0.3333, 0.1742], ["N", 0.0, 0.5, 0.1885], ["N", 0.1667, 0.8333, 0.1885], ["N", 0.0, 0.0, 0.1885], ["N", 0.1667, 0.3333, 0.1885], ["N", 0.3333, 0.6667, 0.1885], ["N", 0.3333, 0.1667, 0.1885], ["N", 0.5, 0.5, 0.1885], ["N", 0.6667, 0.8333, 0.1885], ["N", 0.5, 0.0, 0.1885], ["N", 0.6667, 0.3333, 0.1885], ["N", 0.8333, 0.6667, 0.1885], ["N", 0.8333, 0.1667, 0.1885], ["Ga", 0.0, 0.5, 0.2322], ["Ga", 0.1667, 0.8333, 0.2322], ["Ga", 0.0, 0.0, 0.2322], ["Ga", 0.1667, 0.3333, 0.2322], ["Ga", 0.3333, 0.6667, 0.2322], ["Ga", 0.3333, 0.1667, 0.2322], ["Ga", 0.5, 0.5, 0.2322], ["Ga", 0.6667, 0.8333, 0.2322], ["Ga", 0.5, 0.0, 0.2322], ["Ga", 0.6667, 0.3333, 0.2322], ["Ga", 0.8333, 0.6667, 0.2322], ["Ga", 0.8333, 0.1667, 0.2322], ["N", 0.1667, 0.6667, 0.2465], ["N", 0.3333, 1.0, 0.2465], ["N", 0.1667, 0.1667, 0.2465], ["N", 0.3333, 0.5, 0.2465], ["N", 0.5, 0.8333, 0.2465], ["N", 0.5, 0.3333, 0.2465], ["N", 0.6667, 0.6667, 0.2465], ["N", 0.8333, 1.0, 0.2465], ["N", 0.6667, 0.1667, 0.2465], ["N", 0.8333, 0.5, 0.2465], ["N", 0.0, 0.8333, 0.2465], ["N", 1.0, 0.3333, 0.2465], ["H", 0.3333, 1.0, 0.2693], ["H", 0.1667, 0.1667, 0.2693], ["H", 0.3333, 0.5, 0.2693], ["H", 0.5, 0.8333, 0.2693], ["H", 0.6667, 0.6667, 0.2693], ["H", 0.6667, 0.1667, 0.2693], ["H", 0.8333, 0.5, 0.2693], ["H", 0.0, 0.8333, 0.2693], ["H", 1.0, 0.3333, 0.2693], ["Zr", 0.4766, 0.8472, 0.9324], ["Zr", 0.3154, 0.6288, 0.7585], ["O", 0.2727, 0.1661, 0.8381], ["Zr", 0.1626, 0.6678, 0.6959], ["N", 0.5747, 0.3179, 0.7847], ["Zr", 0.1856, 0.5164, 0.9321], ["O", 0.3042, 0.3185, 0.7247], ["N", 0.01, 0.3661, 0.9098], ["Zr", 0.1439, 0.1869, 0.7533], ["Zr", 0.2056, 0.3629, 0.8139], ["O", 0.3236, 0.043, 0.7205], ["N", 0.884, 0.8698, 0.7781], ["O", 0.1097, 0.8353, 0.9033], ["O", 0.6529, 0.3213, 0.6669], ["O", 0.776, 0.5569, 0.845], ["O", 0.2432, 0.0727, 0.7802], ["Zr", 0.4354, 0.6397, 0.873], ["O", 0.7803, 0.6253, 0.7197], ["O", 0.875, 0.0933, 0.8965], ["O", 0.5909, 0.2726, 0.8439], ["Sc", 0.8434, 0.3686, 0.933], ["O", 0.5915, 0.57, 0.8915], ["O", 0.3049, 0.6989, 0.9018], ["N", 0.5883, 0.8007, 0.9021], ["Zr", 0.5146, 0.1659, 0.9324], ["O", 0.3068, 0.6959, 0.844], ["O", 0.6617, 0.9452, 0.7867], ["O", 0.0151, 0.029, 0.9582], ["O", 0.1058, 0.2868, 0.8555], ["N", 0.6937, 0.2646, 0.8988], ["Zr", 0.4691, 0.8523, 0.8118], ["O", 0.3701, 0.8032, 0.729], ["Zr", 0.5898, 0.1071, 0.8666], ["Zr", 0.2736, 0.8365, 0.8722], ["Zr", 0.5022, 0.4213, 0.7542], ["N", 0.0202, 0.5405, 0.956], ["N", 0.4448, 0.9896, 0.9019], ["O", 0.831, 0.6993, 0.9603], ["O", 0.4713, 0.0386, 0.7786], ["N", 0.0958, 0.775, 0.8449], ["Zr", 0.304, 0.4699, 0.6967], ["O", 0.8528, 0.2022, 0.9586], ["O", 0.1704, 0.8269, 0.6665], ["O", 0.1515, 0.8578, 0.9613], ["O", 0.8455, 0.8225, 0.9015], ["Zr", 0.6624, 0.4326, 0.8811], ["N", 0.3484, 0.1698, 0.9553], ["Sc", 0.9811, 0.3913, 0.7526], ["O", 0.4505, 0.2909, 0.8997], ["Zr", 0.6404, 0.2131, 0.7542], ["O", 0.6395, 0.8256, 0.9584], ["N", 0.0913, 0.7806, 0.7264], ["O", 0.146, 0.3127, 0.6705], ["O", 0.5868, 0.0762, 0.7183], ["Zr", 0.1026, 0.6486, 0.8114], ["O", 0.6442, 0.8211, 0.667], ["O", 0.0903, 0.8188, 0.7872], ["Zr", 0.8363, 0.1108, 0.8014], ["Zr", 0.4881, 0.1597, 0.6913], ["Zr", 0.933, 0.2852, 0.8691], ["O", 0.517, 0.0148, 0.9603], ["O", 0.3262, 0.3652, 0.7801], ["Zr", 0.8054, 0.4792, 0.6924], ["O", 0.8212, 0.3757, 0.7285], ["O", 0.4931, 0.9991, 0.6662], ["N", 0.3416, 0.6753, 0.6745], ["N", 0.1747, 0.5162, 0.7245], ["N", 0.7609, 0.0987, 0.8456], ["N", 0.9913, 0.2226, 0.7366], ["O", 0.9063, 0.8918, 0.8453], ["O", 0.1494, 0.4828, 0.7896], ["O", 0.372, 0.4591, 0.845], ["Zr", 0.2636, 0.9052, 0.7573], ["O", 0.0079, 0.9987, 0.6677], ["Zr", 0.042, 0.9586, 0.8085], ["O", 0.5811, 0.7986, 0.8438], ["O", 0.5228, 0.5209, 0.957], ["Zr", 0.673, 0.783, 0.7654], ["Zr", 0.9785, 0.1478, 0.6934], ["O", 0.3175, 0.4631, 0.9034], ["Zr", 0.4198, 0.15, 0.8107], ["N", 0.051, 0.1622, 0.7989], ["Sc", 0.1667, 0.0148, 0.9351], ["Zr", 0.987, 0.6914, 0.938], ["Zr", 0.9265, 0.731, 0.8706], ["Zr", 0.7741, 0.4137, 0.8113], ["O", 0.6717, 0.5986, 0.7703], ["N", 0.923, 0.5536, 0.7834], ["N", 0.4155, 0.9829, 0.8384], ["Zr", 0.9132, 0.7058, 0.7581], ["O", 0.7812, 0.6346, 0.6653], ["O", 0.8279, 0.1397, 0.6695], ["N", 0.8483, 0.5637, 0.9047], ["O", 0.3376, 0.6864, 0.9595], ["O", 0.669, 0.3217, 0.9588], ["Zr", 0.2854, 0.2837, 0.8738], ["Sc", 0.3587, 0.3549, 0.9378], ["Zr", 0.7615, 0.9158, 0.872], ["O", 0.3172, 0.1314, 0.6676], ["O", 0.4812, 0.5865, 0.7279], ["Zr", 0.6763, 0.697, 0.9295], ["O", 0.0566, 0.034, 0.7225], ["N", 0.9857, 0.525, 0.6721], ["Zr", 0.9953, 0.1818, 0.9337], ["N", 0.2844, 0.7609, 0.7856], ["O", 0.6752, 0.845, 0.7223], ["N", 0.181, 0.3549, 0.9568], ["O", 0.9434, 0.4307, 0.8384], ["O", 0.4881, 0.5099, 0.6705], ["Zr", 0.147, 0.9596, 0.694], ["O", 0.1653, 0.1707, 0.909], ["Zr", 0.6545, 0.6738, 0.6926], ["O", 0.4804, 0.6855, 0.7863], ["O", 0.561, 0.3169, 0.7241], ["N", 0.8025, 0.259, 0.7845], ["Zr", 0.526, 0.8805, 0.6969]]}, "structure_after_r2scan": {"lattice_angstrom": [[9.567, 5.524, 0.0], [-9.567, 5.524, 0.0], [0.0, 0.0, 44.734]], "sites_fractional": [["Ga", 0.9979, 0.4987, 0.6301], ["Ga", 0.166, 0.8258, 0.6251], ["Ga", 0.9972, 0.9928, 0.6263], ["Ga", 0.1609, 0.3268, 0.6275], ["Ga", 0.3345, 0.6647, 0.6314], ["Ga", 0.3275, 0.1586, 0.6265], ["Ga", 0.497, 0.4964, 0.628], ["Ga", 0.6632, 0.8294, 0.6255], ["Ga", 0.496, 0.9939, 0.6247], ["Ga", 0.6645, 0.3282, 0.6251], ["Ga", 0.8272, 0.6595, 0.6254], ["Ga", 0.8298, 0.16, 0.6286], ["N", 0.1671, 0.6593, 0.6132], ["N", 0.3305, 0.9955, 0.6115], ["N", 0.1637, 0.1626, 0.6128], ["N", 0.3293, 0.4952, 0.6145], ["N", 0.496, 0.8276, 0.6124], ["N", 0.4955, 0.3289, 0.6136], ["N", 0.6608, 0.6615, 0.612], ["N", 0.8317, 0.9953, 0.6126], ["N", 0.6656, 0.1616, 0.6126], ["N", 0.8314, 0.4947, 0.6123], ["N", 0.997, 0.8261, 0.6126], ["N", 0.9959, 0.3301, 0.6143], ["Ga", 0.1671, 0.6648, 0.5699], ["Ga", 0.3329, 0.9996, 0.5684], ["Ga", 0.1664, 0.1668, 0.5692], ["Ga", 0.3327, 0.5002, 0.5703], ["Ga", 0.4985, 0.8316, 0.5691], ["Ga", 0.4992, 0.3334, 0.5694], ["Ga", 0.6656, 0.6659, 0.5688], ["Ga", 0.8331, 0.9999, 0.5692], ["Ga", 0.6673, 0.166, 0.569], ["Ga", 0.8342, 0.4996, 0.5691], ["Ga", 0.9996, 0.8326, 0.569], ["Ga", 0.9993, 0.3335, 0.5702], ["N", 0.0, 0.5, 0.5548], ["N", 0.1667, 0.8333, 0.5548], ["N", 0.0, 0.0, 0.5548], ["N", 0.1667, 0.3333, 0.5548], ["N", 0.3333, 0.6667, 0.5548], ["N", 0.3333, 0.1667, 0.5548], ["N", 0.5, 0.5, 0.5548], ["N", 0.6667, 0.8333, 0.5548], ["N", 0.5, 0.0, 0.5548], ["N", 0.6667, 0.3333, 0.5548], ["N", 0.8333, 0.6667, 0.5548], ["N", 0.8333, 0.1667, 0.5548], ["Ga", 0.0, 0.5, 0.5111], ["Ga", 0.1667, 0.8333, 0.5111], ["Ga", 0.0, 0.0, 0.5111], ["Ga", 0.1667, 0.3333, 0.5111], ["Ga", 0.3333, 0.6667, 0.5111], ["Ga", 0.3333, 0.1667, 0.5111], ["Ga", 0.5, 0.5, 0.5111], ["Ga", 0.6667, 0.8333, 0.5111], ["Ga", 0.5, 0.0, 0.5111], ["Ga", 0.6667, 0.3333, 0.5111], ["Ga", 0.8333, 0.6667, 0.5111], ["Ga", 0.8333, 0.1667, 0.5111], ["N", 0.1667, 0.6667, 0.4968], ["N", 0.3333, 1.0, 0.4968], ["N", 0.1667, 0.1667, 0.4968], ["N", 0.3333, 0.5, 0.4968], ["N", 0.5, 0.8333, 0.4968], ["N", 0.5, 0.3333, 0.4968], ["N", 0.6667, 0.6667, 0.4968], ["N", 0.8333, 1.0, 0.4968], ["N", 0.6667, 0.1667, 0.4968], ["N", 0.8333, 0.5, 0.4968], ["N", 0.0, 0.8333, 0.4968], ["N", 1.0, 0.3333, 0.4968], ["Ga", 0.1667, 0.6667, 0.453], ["Ga", 0.3333, 1.0, 0.453], ["Ga", 0.1667, 0.1667, 0.453], ["Ga", 0.3333, 0.5, 0.453], ["Ga", 0.5, 0.8333, 0.453], ["Ga", 0.5, 0.3333, 0.453], ["Ga", 0.6667, 0.6667, 0.453], ["Ga", 0.8333, 1.0, 0.453], ["Ga", 0.6667, 0.1667, 0.453], ["Ga", 0.8333, 0.5, 0.453], ["Ga", 0.0, 0.8333, 0.453], ["Ga", 1.0, 0.3333, 0.453], ["N", 0.0, 0.5, 0.4387], ["N", 0.1667, 0.8333, 0.4387], ["N", 0.0, 0.0, 0.4387], ["N", 0.1667, 0.3333, 0.4387], ["N", 0.3333, 0.6667, 0.4387], ["N", 0.3333, 0.1667, 0.4387], ["N", 0.5, 0.5, 0.4387], ["N", 0.6667, 0.8333, 0.4387], ["N", 0.5, 0.0, 0.4387], ["N", 0.6667, 0.3333, 0.4387], ["N", 0.8333, 0.6667, 0.4387], ["N", 0.8333, 0.1667, 0.4387], ["Ga", 0.0, 0.5, 0.395], ["Ga", 0.1667, 0.8333, 0.395], ["Ga", 0.0, 0.0, 0.395], ["Ga", 0.1667, 0.3333, 0.395], ["Ga", 0.3333, 0.6667, 0.395], ["Ga", 0.3333, 0.1667, 0.395], ["Ga", 0.5, 0.5, 0.395], ["Ga", 0.6667, 0.8333, 0.395], ["Ga", 0.5, 0.0, 0.395], ["Ga", 0.6667, 0.3333, 0.395], ["Ga", 0.8333, 0.6667, 0.395], ["Ga", 0.8333, 0.1667, 0.395], ["N", 0.1667, 0.6667, 0.3807], ["N", 0.3333, 1.0, 0.3807], ["N", 0.1667, 0.1667, 0.3807], ["N", 0.3333, 0.5, 0.3807], ["N", 0.5, 0.8333, 0.3807], ["N", 0.5, 0.3333, 0.3807], ["N", 0.6667, 0.6667, 0.3807], ["N", 0.8333, 1.0, 0.3807], ["N", 0.6667, 0.1667, 0.3807], ["N", 0.8333, 0.5, 0.3807], ["N", 0.0, 0.8333, 0.3807], ["N", 1.0, 0.3333, 0.3807], ["H", 0.3333, 1.0, 0.3579], ["H", 0.1667, 0.1667, 0.3579], ["H", 0.3333, 0.5, 0.3579], ["H", 0.5, 0.8333, 0.3579], ["H", 0.6667, 0.6667, 0.3579], ["H", 0.6667, 0.1667, 0.3579], ["H", 0.8333, 0.5, 0.3579], ["H", 0.0, 0.8333, 0.3579], ["H", 1.0, 0.3333, 0.3579], ["Ga", 0.0064, 0.5083, 0.9986], ["Ga", 0.17, 0.8396, 0.0018], ["Ga", 0.0035, 0.0051, 0.0001], ["Ga", 0.1712, 0.3389, 0.9992], ["Ga", 0.3369, 0.6722, 0.0012], ["Ga", 0.3374, 0.1689, 0.9982], ["Ga", 0.5065, 0.5075, 0.9993], ["Ga", 0.6666, 0.8373, 0.9995], ["Ga", 0.5048, 0.0054, 0.0018], ["Ga", 0.6692, 0.3369, 0.0002], ["Ga", 0.8341, 0.6735, 0.0018], ["Ga", 0.8368, 0.1742, 1.0], ["N", 0.1703, 0.6724, 0.0149], ["N", 0.3378, 0.0051, 0.0148], ["N", 0.1715, 0.1714, 0.014], ["N", 0.3389, 0.5054, 0.0141], ["N", 0.5028, 0.8381, 0.015], ["N", 0.5027, 0.3382, 0.0136], ["N", 0.6681, 0.6724, 0.0148], ["N", 0.835, 0.0045, 0.0133], ["N", 0.6711, 0.1719, 0.015], ["N", 0.8365, 0.5053, 0.0137], ["N", 0.0015, 0.8389, 0.0153], ["N", 0.0048, 0.3407, 0.0141], ["Ga", 0.1668, 0.667, 0.0582], ["Ga", 0.334, 0.0012, 0.0582], ["Ga", 0.1678, 0.1676, 0.0575], ["Ga", 0.334, 0.5003, 0.0577], ["Ga", 0.5004, 0.8338, 0.0583], ["Ga", 0.4999, 0.3338, 0.0574], ["Ga", 0.6662, 0.6672, 0.0582], ["Ga", 0.8335, 0.0006, 0.0575], ["Ga", 0.6676, 0.1676, 0.0583], ["Ga", 0.834, 0.5004, 0.0576], ["Ga", 0.0001, 0.8345, 0.0585], ["Ga", 0.001, 0.3347, 0.0576], ["N", 0.0, 0.5, 0.0724], ["N", 0.1667, 0.8333, 0.0724], ["N", 0.0, 0.0, 0.0724], ["N", 0.1667, 0.3333, 0.0724], ["N", 0.3333, 0.6667, 0.0724], ["N", 0.3333, 0.1667, 0.0724], ["N", 0.5, 0.5, 0.0724], ["N", 0.6667, 0.8333, 0.0724], ["N", 0.5, 0.0, 0.0724], ["N", 0.6667, 0.3333, 0.0724], ["N", 0.8333, 0.6667, 0.0724], ["N", 0.8333, 0.1667, 0.0724], ["Ga", 0.0, 0.5, 0.1161], ["Ga", 0.1667, 0.8333, 0.1161], ["Ga", 0.0, 0.0, 0.1161], ["Ga", 0.1667, 0.3333, 0.1161], ["Ga", 0.3333, 0.6667, 0.1161], ["Ga", 0.3333, 0.1667, 0.1161], ["Ga", 0.5, 0.5, 0.1161], ["Ga", 0.6667, 0.8333, 0.1161], ["Ga", 0.5, 0.0, 0.1161], ["Ga", 0.6667, 0.3333, 0.1161], ["Ga", 0.8333, 0.6667, 0.1161], ["Ga", 0.8333, 0.1667, 0.1161], ["N", 0.1667, 0.6667, 0.1304], ["N", 0.3333, 1.0, 0.1304], ["N", 0.1667, 0.1667, 0.1304], ["N", 0.3333, 0.5, 0.1304], ["N", 0.5, 0.8333, 0.1304], ["N", 0.5, 0.3333, 0.1304], ["N", 0.6667, 0.6667, 0.1304], ["N", 0.8333, 1.0, 0.1304], ["N", 0.6667, 0.1667, 0.1304], ["N", 0.8333, 0.5, 0.1304], ["N", 0.0, 0.8333, 0.1304], ["N", 1.0, 0.3333, 0.1304], ["Ga", 0.1667, 0.6667, 0.1742], ["Ga", 0.3333, 1.0, 0.1742], ["Ga", 0.1667, 0.1667, 0.1742], ["Ga", 0.3333, 0.5, 0.1742], ["Ga", 0.5, 0.8333, 0.1742], ["Ga", 0.5, 0.3333, 0.1742], ["Ga", 0.6667, 0.6667, 0.1742], ["Ga", 0.8333, 1.0, 0.1742], ["Ga", 0.6667, 0.1667, 0.1742], ["Ga", 0.8333, 0.5, 0.1742], ["Ga", 0.0, 0.8333, 0.1742], ["Ga", 1.0, 0.3333, 0.1742], ["N", 0.0, 0.5, 0.1885], ["N", 0.1667, 0.8333, 0.1885], ["N", 0.0, 0.0, 0.1885], ["N", 0.1667, 0.3333, 0.1885], ["N", 0.3333, 0.6667, 0.1885], ["N", 0.3333, 0.1667, 0.1885], ["N", 0.5, 0.5, 0.1885], ["N", 0.6667, 0.8333, 0.1885], ["N", 0.5, 0.0, 0.1885], ["N", 0.6667, 0.3333, 0.1885], ["N", 0.8333, 0.6667, 0.1885], ["N", 0.8333, 0.1667, 0.1885], ["Ga", 0.0, 0.5, 0.2322], ["Ga", 0.1667, 0.8333, 0.2322], ["Ga", 0.0, 0.0, 0.2322], ["Ga", 0.1667, 0.3333, 0.2322], ["Ga", 0.3333, 0.6667, 0.2322], ["Ga", 0.3333, 0.1667, 0.2322], ["Ga", 0.5, 0.5, 0.2322], ["Ga", 0.6667, 0.8333, 0.2322], ["Ga", 0.5, 0.0, 0.2322], ["Ga", 0.6667, 0.3333, 0.2322], ["Ga", 0.8333, 0.6667, 0.2322], ["Ga", 0.8333, 0.1667, 0.2322], ["N", 0.1667, 0.6667, 0.2465], ["N", 0.3333, 1.0, 0.2465], ["N", 0.1667, 0.1667, 0.2465], ["N", 0.3333, 0.5, 0.2465], ["N", 0.5, 0.8333, 0.2465], ["N", 0.5, 0.3333, 0.2465], ["N", 0.6667, 0.6667, 0.2465], ["N", 0.8333, 1.0, 0.2465], ["N", 0.6667, 0.1667, 0.2465], ["N", 0.8333, 0.5, 0.2465], ["N", 0.0, 0.8333, 0.2465], ["N", 1.0, 0.3333, 0.2465], ["H", 0.3333, 1.0, 0.2693], ["H", 0.1667, 0.1667, 0.2693], ["H", 0.3333, 0.5, 0.2693], ["H", 0.5, 0.8333, 0.2693], ["H", 0.6667, 0.6667, 0.2693], ["H", 0.6667, 0.1667, 0.2693], ["H", 0.8333, 0.5, 0.2693], ["H", 0.0, 0.8333, 0.2693], ["H", 1.0, 0.3333, 0.2693], ["Zr", 0.477, 0.8417, 0.9324], ["Zr", 0.3234, 0.6212, 0.7588], ["O", 0.2817, 0.1687, 0.8377], ["Zr", 0.1663, 0.6595, 0.6958], ["N", 0.582, 0.3094, 0.7844], ["Zr", 0.1873, 0.5119, 0.9319], ["O", 0.3136, 0.3107, 0.7245], ["N", 0.0124, 0.3612, 0.9098], ["Zr", 0.1505, 0.1783, 0.753], ["Zr", 0.2126, 0.3515, 0.8136], ["O", 0.327, 0.0337, 0.7203], ["N", 0.8894, 0.8593, 0.7777], ["O", 0.1107, 0.8295, 0.9028], ["O", 0.6558, 0.3163, 0.6669], ["O", 0.7806, 0.5516, 0.8449], ["O", 0.2483, 0.0623, 0.7803], ["Zr", 0.4379, 0.6351, 0.8726], ["O", 0.7779, 0.6127, 0.7202], ["O", 0.8768, 0.0881, 0.8965], ["O", 0.5953, 0.2681, 0.8436], ["Sc", 0.8445, 0.3625, 0.9331], ["O", 0.5944, 0.5659, 0.8913], ["O", 0.3076, 0.6942, 0.9017], ["N", 0.5907, 0.7966, 0.9021], ["Zr", 0.516, 0.1619, 0.9323], ["O", 0.3104, 0.6928, 0.844], ["O", 0.6697, 0.9389, 0.7868], ["O", 0.0166, 0.0253, 0.9583], ["O", 0.108, 0.2802, 0.855], ["N", 0.6953, 0.259, 0.8991], ["Zr", 0.4749, 0.8484, 0.8113], ["O", 0.3749, 0.7965, 0.7293], ["Zr", 0.5926, 0.1031, 0.8667], ["Zr", 0.2762, 0.8321, 0.8719], ["Zr", 0.5115, 0.4145, 0.7543], ["N", 0.02, 0.5346, 0.9559], ["N", 0.4456, 0.9857, 0.902], ["O", 0.8324, 0.6942, 0.9602], ["O", 0.4777, 0.0304, 0.7789], ["N", 0.0989, 0.7697, 0.8445], ["Zr", 0.3075, 0.4601, 0.6975], ["O", 0.8547, 0.1958, 0.9586], ["O", 0.1746, 0.8209, 0.6661], ["O", 0.151, 0.852, 0.9613], ["O", 0.8474, 0.8167, 0.9017], ["Zr", 0.6653, 0.4276, 0.8808], ["N", 0.3484, 0.1651, 0.9553], ["Sc", 0.9885, 0.3846, 0.7527], ["O", 0.4531, 0.2867, 0.9], ["Zr", 0.6475, 0.204, 0.7543], ["O", 0.6394, 0.8203, 0.9585], ["N", 0.0953, 0.773, 0.7259], ["O", 0.1518, 0.3078, 0.6702], ["O", 0.5912, 0.068, 0.7182], ["Zr", 0.1096, 0.6419, 0.8115], ["O", 0.6488, 0.8162, 0.6669], ["O", 0.0949, 0.8078, 0.7867], ["Zr", 0.8417, 0.104, 0.8021], ["Zr", 0.4915, 0.1524, 0.6916], ["Zr", 0.9371, 0.2792, 0.8692], ["O", 0.5175, 0.0101, 0.9602], ["O", 0.3354, 0.3552, 0.7803], ["Zr", 0.8083, 0.4711, 0.6927], ["O", 0.8288, 0.3695, 0.7285], ["O", 0.4967, 0.9934, 0.6661], ["N", 0.3462, 0.6713, 0.6745], ["N", 0.1816, 0.5118, 0.7245], ["N", 0.7623, 0.0917, 0.8458], ["N", 0.0041, 0.2202, 0.7359], ["O", 0.9089, 0.8848, 0.8451], ["O", 0.1577, 0.474, 0.7894], ["O", 0.3742, 0.4555, 0.8452], ["Zr", 0.2694, 0.897, 0.7573], ["O", 0.0117, 0.992, 0.6674], ["Zr", 0.0452, 0.9471, 0.8082], ["O", 0.585, 0.7928, 0.8439], ["O", 0.5237, 0.5166, 0.957], ["Zr", 0.679, 0.7752, 0.7655], ["Zr", 0.9836, 0.1409, 0.6932], ["O", 0.319, 0.4578, 0.9032], ["Zr", 0.4244, 0.1442, 0.8105], ["N", 0.0566, 0.1507, 0.7986], ["Sc", 0.1667, 0.0085, 0.9349], ["Zr", 0.9874, 0.6853, 0.9376], ["Zr", 0.929, 0.7261, 0.8701], ["Zr", 0.7796, 0.4086, 0.8113], ["O", 0.6782, 0.5913, 0.7716], ["N", 0.9303, 0.5443, 0.7833], ["N", 0.4194, 0.9779, 0.8385], ["Zr", 0.9176, 0.695, 0.7581], ["O", 0.7854, 0.6301, 0.6655], ["O", 0.8356, 0.1387, 0.6692], ["N", 0.8507, 0.5576, 0.9045], ["O", 0.3367, 0.6818, 0.9596], ["O", 0.6706, 0.3169, 0.959], ["Zr", 0.2884, 0.2801, 0.8741], ["Sc", 0.3611, 0.3511, 0.9376], ["Zr", 0.7642, 0.9095, 0.872], ["O", 0.3215, 0.1261, 0.6676], ["O", 0.4851, 0.5798, 0.7283], ["Zr", 0.6776, 0.6922, 0.9294], ["O", 0.0604, 0.0265, 0.7223], ["N", 0.9888, 0.5191, 0.6722], ["Zr", 0.9973, 0.1768, 0.9336], ["N", 0.2904, 0.7528, 0.7855], ["O", 0.6783, 0.8364, 0.7223], ["N", 0.1833, 0.3506, 0.9567], ["O", 0.9467, 0.4229, 0.8383], ["O", 0.4907, 0.5056, 0.6704], ["Zr", 0.1502, 0.9515, 0.6941], ["O", 0.1667, 0.1646, 0.9089], ["Zr", 0.6579, 0.6675, 0.6928], ["O", 0.4875, 0.6812, 0.7867], ["O", 0.5681, 0.309, 0.724], ["N", 0.8104, 0.2518, 0.7844], ["Zr", 0.5289, 0.873, 0.697]]}, "definitions": "The barrier for holes is the channel's valence edge less the insulator's, and that for electrons is the insulator's conduction edge less the channel's. By our own rule, the glass's valence edge passes over one filled level for every 20 anions, which in oxides usually puts it 0.2 to 0.7 eV under the highest, and with nitrogen can put it further. Its conduction edge passes over up to as many empty levels that are spread over fewer than ten atoms.", "run_times": ["r²SCAN and HSE06 on the channel's crystal (4 atoms): 11 s on 16 vCPUs (Intel Xeon).", "melt, quench and vibrations of the glass with PET-MAD, 6 runs (105 atoms): 1,073 to 1,722 s each on 4 vCPUs (AMD EPYC, Intel Xeon).", "r²SCAN relaxation of the glass in the DFT code, 6 runs (105 atoms): 240 to 597 s each on 16 vCPUs (Intel Xeon).", "levels of the glass in the DFT code, once with HSE06 and twice with dielectric-dependent PBE0, 6 runs (105 atoms): 336 to 486 s each on 16 vCPUs (Intel Xeon).", "melt and quench of the insulator on the channel with PET-MAD, 10 runs (284 atoms): 805 to 1,243 s each on 16 vCPUs (AMD EPYC, Intel Xeon).", "r²SCAN relaxation of the stack in the DFT code, 10 runs (374 atoms): 379 to 1,194 s each on 16 vCPUs (Intel Xeon)."]}